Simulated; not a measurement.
{"formula": "Ag3AsS3", "space_group": "R3c", "property": "large polarons", "method": {"name": "r²SCAN, by Fröhlich's model and Feynman's solution of it, from the band masses, the Born charges and the vibrations at Γ", "program": "dft", "known_error": "In our tests on six simple semiconductors and halides, the electrons' coupling lay within 20% of the value that follows from measurements in five (listed by Devreese, arXiv:cond-mat/0004497) and was half of it in CuCl (whose measured phonon we took from memory), and holes, edges of d or f bands and compounds of Pb, Bi or Po weren't tested."}, "notes": ["Spin–orbit coupling is left out. Where an edge is made of the levels of As, other than s levels, it can change that carrier's mass severalfold, and the other values change with the mass.", "Masses are in electron masses, at the polar phonons' energy from each band edge, and α is the Fröhlich coupling. The model leaves out short-range forces, which can trap a carrier whatever its α.", "Here k is in the reciprocal vectors of the cell that is given.", "The remaining notes are on the crystal's structure and ground state.", "r²SCAN puts Cu's and Ag's filled d levels too high, so such a compound's gap is typically 0.6 to 1.1 eV too narrow, and can close."], "caution": "Some of these results are doubtful; see the notes after them.", "structure": {"cell": {"a": 10.733, "c": 9.138}, "sites": [["Ag", "18b", -0.0374, 0.3757, 0], ["As", "6a", 0, 0, 0.3829], ["S", "18b", 0.1159, 0.2155, 0.5026]], "relaxed_in": "r²SCAN", "starting_structure": "a calculated one from the Materials Project"}, "values": {"electron_frohlich_coupling": null, "electron_polaron_binding_meV": null, "electron_polaron_mass_m_e": null, "hole_frohlich_coupling": null, "hole_polaron_binding_meV": null, "hole_polaron_mass_m_e": null, "mean_longitudinal_polar_phonon_meV": null}, "ground_state": {"method": "r²SCAN", "program": "dft", "energy_above_hull_meV_per_atom": 0, "magnetic_order": "none"}, "notes_on_the_results": {"notes": ["A polar vibration is so soft that the coupling depends on small errors in the forces. The lowest polar one lies at 9 cm⁻¹, and its kinetic energy is 89% Ag. Adding (2.5 meV)² to the square of each vibration's energy changes the coupling by more than our limit of 8%.", "ε∞ is 7.51 and ε₀ is too large to be sure of, and 1/ε∞ − 1/ε₀, as a mean over directions, is 0.0952. The longitudinal polar modes that screen most lie between 2 and 42 meV. One mean stands for them only roughly. Of all this, only ε∞ counts as a value.", "Electrons, at the zone-boundary point k = (0.5, 0.5, 0): the conductivity mass is 0.47, and α uses ⟨√m⟩² = 0.48. Summed over the polar modes, α is 3.91, and with a mean phonon of 5 meV the length √(ħ/2mω) is 38.1 Å. The polaron is bound by 22.4 meV, and its mass is 1.2. Another valley at a point near k = (0, 0, 0.66), 0.06 eV further from the gap, is left out. None of these numbers for the electrons counts as a value, since they rest on that soft vibration.", "Holes, at Γ: the conductivity mass is 0.54, and α uses ⟨√m⟩² = 0.56. Summed over the polar modes, α is 4.19, and with a mean phonon of 5 meV the length √(ħ/2mω) is 35.3 Å. The polaron is bound by 24.1 meV, and its mass is 1.7. None of these numbers for the holes counts as a value, since they rest on that soft vibration.", "The lowest vibration at Γ, at 9 cm⁻¹, is too near zero to tell whether the crystal would distort.", "In this method a strain lowers the structure's energy, so it is mechanically unstable, and these values are for it undistorted.", "With so narrow a calculated gap, ε∞ and a light band's mass can be far off, and the polarons' values with them.", "The remaining notes are on the crystal's structure and ground state.", "The crystal's relaxation moved far from the starting structure."]}, "run_times": {"this_property": ["r²SCAN DFPT Γ-point phonons, permittivity and Born charges with their ground state (14 atoms, 54 k-points, further k-points of its own for the field's response): 63 s on 16 vCPUs (AMD EPYC).", "r²SCAN DFPT Γ-point phonons with their ground state (14 atoms, 176 k-points): 1.8 min on 16 vCPUs (AMD EPYC).", "r²SCAN single point with band energies, 2 runs (14 atoms, 54 k-points): 9 s (bands at 56 k-points) and 23 s (bands at 105 k-points) on 16 vCPUs (AMD EPYC).", "r²SCAN single point with band energies, 3 runs (14 atoms, 54 k-points): from 16 s to 18 s (both of those: bands at 7 k-points) on 4 vCPUs (AMD EPYC), summing to 52 s.", "Together these used 57 vCPU-minutes."]}}